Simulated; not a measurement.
{"formula": "RbLiPuCl5", "space_group": "C2/c", "property": "relaxed structure and formation energy", "method": {"name": "r²SCAN+rVV10", "program": "dft", "known_error": "On compounds of Pa to Cm in our tests, with or without rVV10, it missed over 50 measured formation enthalpies by 0.07 to 0.08 eV per atom and 147 volumes by 2.2% on average."}, "notes": ["A learned potential took the relaxation's first steps, and DFT finished it. No distortion of lower symmetry was looked for, except any that an order of spins or orbitals brings, so the crystal may be unstable against one.", "The values with spin–orbit coupling rest on a further run, with no atom moved and the spins started along c. All the others leave it out. With Pa to Cm we haven't tested the coupling's effect on the formation energy against measurement, and it can differ much between functionals and between programs.", "The hull is built from a list of measured and predicted phases of these elements, in the same method. Most of those were relaxed by a learned potential and then loosely by DFT, which in a few left the potential's cell as it was.", "In our tests the cohesive energies of Th to Cm missed by up to 1 eV per atom.", "The density takes Pu's mass number as 244.", "A label such as Cl1 counts that element's sites, in the structure's order.", "The formation energy is relative to bcc Rb, bcc Li, distorted δ-Pu (not its usual form, antiferromagnetic in r²SCAN+rVV10, unlike the real metal) and Cl₂ molecules.", "Our list of phases has no other structure of this formula, so none was compared.", "A partly filled 5f shell has several states in r²SCAN, and a calculation can end in one that is up to 0.1 eV per atom above the lowest, with another gap and another ranking of the magnetic orders.", "The moments on plutonium are the spins alone, without the orbital moment, which opposes the spin and is usually as large or larger. The real moments on plutonium, and their order, may be quite different, or they may vanish. With five 5f electrons plutonium's real moment is about 1 μB at most, and with six it is zero, so a larger spin here doesn't mean a larger real moment.", "Plutonium has no stable isotope, so this crystal is radioactive.", "With spin–orbit coupling a gap in r²SCAN+rVV10 is usually too narrow, so it needn't be nearer the real one than the gap without.", "r²SCAN+rVV10 can choose the wrong magnetic order, or give one to a crystal that really has none."], "caution": "Some of these results are doubtful; see the notes after them.", "values": {"formation_energy_eV_per_atom": -2.327, "energy_above_hull_meV_per_atom": 66, "cohesive_energy_eV_per_atom": 3.92, "band_gap_eV": 1.03, "gap_is_direct": true, "least_direct_gap_eV": 1.03, "density_g_per_cm3": 3.52, "volume_Å3_per_atom": 30.28, "magnetic_order": "ferromagnetic", "kind_of_order_is_decided_in_this_method": false, "net_moment_μB_per_formula_unit": 5.0, "formation_energy_with_spin_orbit_eV_per_atom": -2.314, "band_gap_with_spin_orbit_eV": 0.91, "dimensions_of_bonding": 3, "is_polar": false, "nearest_neighbours_Å": {"Li–Cl": 2.35, "Pu–Cl": 2.71, "Rb–Cl": 3.19}, "neighbours": {"Rb": "9 Cl (5 at 3.19 to 3.27 and 4 at 3.86 to 4.05 Å) and 1 Li at 4.01 Å", "Li": "4 Cl (2 at 2.35 and 2 at 2.42 Å) [LiCl₄ tetrahedron, angles 101 to 118°]", "Pu": "6 Cl (2 at 2.71 and 4 at 2.72 Å) [PuCl₆ octahedron, angles 83 to 97°]", "Cl1": "2 Pu at 2.72 Å (130° apart) and 1 Rb at 3.19 Å", "Cl2": "1 Li at 2.35 Å, 1 Pu at 2.71 Å and 2 Rb at 3.22 and 3.86 Å", "Cl3": "1 Li at 2.42 Å, 1 Pu at 2.72 Å and 2 Rb at 3.27 and 4.05 Å"}, "lowest_mixture_of_other_formulas": [{"formula": "Rb2PuCl5", "space_group": "Pnma", "share_of_atoms": 0.5, "formation_energy_eV_per_atom": -2.468, "structure_is_from": "the Materials Project"}, {"formula": "LiCl", "space_group": "Fm-3m", "share_of_atoms": 0.25, "formation_energy_eV_per_atom": -2.126, "structure_is_from": "the Materials Project"}, {"formula": "PuCl3", "space_group": "P6_3/m", "share_of_atoms": 0.25, "formation_energy_eV_per_atom": -2.514, "structure_is_from": "the Materials Project"}], "energy_above_that_mixture_meV_per_atom": 66}, "structure": {"cell": {"a": 8.677, "b": 12.113, "c": 9.863, "beta": 110.84}, "sites": [["Rb", "4e", 0, 0.358, 0.25], ["Li", "4e", 0, 0.6887, 0.25], ["Pu", "4a", 0, 0, 0], ["Cl", "4e", 0, 0.095, 0.25], ["Cl", "8f", 0.1137, 0.2007, 0.6134], ["Cl", "8f", 0.1861, 0.4269, 0.937]], "relaxed_in": "r²SCAN+rVV10", "before_relaxation": {"source": "a calculated one from the Alexandria database", "space_group": "C2/c", "cell": {"a": 9.103, "b": 12.314, "c": 10.246, "beta": 113.7}, "sites": [["Rb", "4e", 0, 0.3456, 0.25], ["Li", "4e", 0, 0.6919, 0.25], ["Pu", "4a", 0, 0, 0], ["Cl", "4e", 0, 0.0773, 0.25], ["Cl", "8f", 0.103, 0.2014, 0.6082], ["Cl", "8f", 0.1927, 0.4318, 0.9182]]}}, "notes_on_the_results": {"notes": ["Through its 4 Cl, Li shares corners with 4 Pu. Through its 6 Cl, Pu shares corners with 4 Li and 2 Pu (Pu–Cl–Pu 130°). That count leaves out Rb.", "The magnetic order is undecided, since the lowest states are too close to rank with confidence.", "The band gap is direct, at the zone-boundary point k = (0, 1, 0). Both edges of the gap belong to the majority spin. The valence bands are as high at Γ, to within 0.01 eV. r²SCAN puts the filled 5f levels of plutonium too high and the empty ones too low, so the real gap may be much wider than r²SCAN's, as it was by 1.5 to 2 eV in our tests of three dioxides. Here k is in the reciprocal axes of the conventional cell.", "A run with spin–orbit coupling can settle in several states, so it was started both afresh and from the saved density of a run without the coupling. The start from the density gives the values with the coupling, since it ended 10 meV per Pu atom below the fresh start, which had a gap of 0.76 eV. These starts can't rule out a still lower state. Each run that read the density was on the DFT code, and its time includes a repeat of the run that saved it."]}, "run_times": {"relaxation_and_ground_state": ["The learned potential PET-OMat, first guess at the structure, which DFT may not use (16 atoms): 10 s on 4 vCPUs (AMD EPYC).", "r²SCAN+rVV10 single point, 16 runs (spin-polarised): from 14 s (16 atoms, 24 k-points, light settings) to 6.5 min (32 atoms, 48 k-points) on 16 vCPUs, summing to 21 min.", "r²SCAN+rVV10 relaxation (16 atoms, 3×3×3 k-mesh, spin-polarised, 9 steps): 4.8 min on 16 vCPUs (Intel Xeon).", "r²SCAN+rVV10 single point with band energies, 3 runs (16 atoms, spin-polarised): from 62 s (16 k-points, bands at 15 k-points) to 2.2 min (96 k-points, bands at 18 k-points) on 16 vCPUs, summing to 4.5 min.", "r²SCAN+rVV10+SOC single point with band energies, 2 runs (16 atoms, 16 k-points): 3.1 min (bands at 15 k-points) and 21 min (with a search for the band edges over many further k-points) on 16 vCPUs (Intel Xeon).", "r²SCAN+rVV10+SOC single point with band energies, 2 runs (16 atoms, 16 k-points): 13 min (bands at 15 k-points) and 66 min (with a search for the band edges over many further k-points) on 4 vCPUs (Intel Xeon).", "Together these used 20 vCPU-hours."]}}